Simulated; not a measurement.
{"formula": "K3LaSb2Te6", "space_group": "C2/m", "property": "orbital make-up of the electronic states", "method": {"name": "r²SCAN+rVV10, with Löwdin's projections of the states", "program": "our DFT code", "known_error": "In our tests on 61 crystals, our DFT code and VASP agreed within 0.05 eV on a centre and 1 point on a share nine times in ten, but another choice of orbitals often changes a share by 10 to 60% of itself, and typically moves a centre by 0.1 eV, or by 0.3 for an early metal's d and 0.7 for a metal's p."}, "notes": ["Our DFT code projects the states on free atoms' orbitals, made orthogonal by Löwdin's method, and our own script averages over energy, so counts and shares are approximate.", "A shell's centre is the mean energy of the middle 80% of its filled states, over all its element's atoms, and its marks are the means around their 10% and 90% points. Its count includes its share of the bonds, so a formally empty shell has one too.", "Energies are from the valence-band top, and states are counted down to −12 eV, or −17 for K 3p, La 5d, Sb 5s, Sb 5p, Te 5s and Te 5p. A shell may have gaps between its marks, so its centre is a mean and needn't be a level. Weight in a distant band can pull a mark far out, and the centre too.", "The shares of the highest filled and the lowest empty state are means over any states that are degenerate with them. Those within 0.3 eV can differ, since a flatter band nearby can outweigh that state.", "The rest of the states lies in shells that aren't named, such as most elements' outer s, or in no orbital, as between the atoms. Most metals' empty p shells aren't projected on, so their neighbours' counts and shares take in part of that weight.", "The d shell of La is wide enough to take in part of the neighbours' states, so its weight in the filled states can be too high.", "The f shell of La is empty in the free atom, so its count is mixed in from other states, and its weight in the filled states depends much on the projection.", "r²SCAN puts the empty f levels of La too low, so their share of the lowest empty states can be too high.", "These states are calculated without spin–orbit coupling, which would split Sb 5p and Te 5p.", "The remaining notes are on the crystal's structure and ground state.", "The gap in r²SCAN+rVV10 is typically 20 to 30% too narrow, by our tests.", "With spin–orbit coupling a gap in r²SCAN+rVV10 is usually too narrow, so it needn't be nearer the real one than the gap without."], "values": {"filled_shells": {"K 3p": {"electrons_per_atom": 6.0, "centre_eV": -13.79, "lower_mark_eV": -13.9, "upper_mark_eV": -13.7}, "La 5d": {"electrons_per_atom": 1.8, "centre_eV": null, "lower_mark_eV": null, "upper_mark_eV": -0.5}, "La 4f": {"electrons_per_atom": 0.2, "centre_eV": -0.84, "lower_mark_eV": -3.4, "upper_mark_eV": -0.2}, "Sb 5s": {"electrons_per_atom": 2.0, "centre_eV": -8.16, "lower_mark_eV": -11.4, "upper_mark_eV": -1.0}, "Sb 5p": {"electrons_per_atom": 2.6, "centre_eV": null, "lower_mark_eV": null, "upper_mark_eV": -2.0}, "Te 5s": {"electrons_per_atom": 1.8, "centre_eV": -10.14, "lower_mark_eV": -11.2, "upper_mark_eV": -8.0}, "Te 5p": {"electrons_per_atom": 4.7, "centre_eV": -1.53, "lower_mark_eV": -3.6, "upper_mark_eV": -0.5}}, "shares_within_0.3_eV_of_the_valence_band_top_percent": {"Te 5p": 77, "Sb 5s": 14, "La 5d": 4, "La 4f": 1, "Sb 5p": 1, "the rest": 3}, "shares_within_0.3_eV_of_the_conduction_band_bottom_percent": {"Sb 5p": 47, "Te 5p": 22, "La 5d": 12, "Te 5s": 6, "La 4f": 3, "the rest": 10}, "shares_of_the_highest_filled_state_percent": {"Te 5p": 80, "Sb 5s": 16, "La 4f": 2, "the rest": 3}, "shares_of_the_lowest_empty_state_percent": {"Sb 5p": 48, "Te 5p": 23, "Te 5s": 11, "La 4f": 3, "the rest": 15}}, "structure": {"cell": {"a": 7.869, "b": 13.634, "c": 8.537, "beta": 107.96}, "sites": [["K", "2a", 0, 0, 0], ["K", "4g", 0, 0.3365, 0], ["La", "2d", 0, 0.5, 0.5], ["Sb", "4h", 0, 0.1673, 0.5], ["Te", "4i", 0.2245, 0, 0.7119], ["Te", "8j", 0.2443, 0.3267, 0.7128]], "relaxed_in": "r²SCAN+rVV10", "starting_structure": "a calculated one from the Alexandria database"}, "ground_state": {"method": "r²SCAN+rVV10", "program": "our DFT code", "energy_above_hull_meV_per_atom": 10, "magnetic_order": "none"}, "notes_on_the_results": {"notes": ["Part of La 5d lies far down, among the s bands, which pull its lower mark down to −9.0 eV, and can pull its centre too, which comes out at −2.23 eV, so neither is given as a value.", "Part of Sb 5p lies far down, among the s bands, which pull its lower mark down to −8.3 eV, and can pull its centre too, which comes out at −3.36 eV, so neither is given as a value.", "The highest energy at which K 3p holds most of the states is −13.73 eV, and the next band begins 1.90 eV above that."]}, "run_times": {"this_property": ["Our DFT code, r²SCAN+rVV10 single point with density of states (12 atoms, 48 k-points, 567-point k-mesh for the density of states): 63 s on 16 vCPUs (Intel Xeon)."]}}